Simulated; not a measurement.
{"formula": "Sm4Si2O7Se3", "space_group": "I4_1/amd", "property": "refractive index and optical absorption", "method": {"name": "r²SCAN by independent particles, moved to HSE06's gap, without excitons, local fields, phonons or spin–orbit coupling", "program": "our DFT code", "known_error": "We have no test with 4f electrons held in the core, and in our tests on 54 other crystals with direct gaps over 1.2 eV, it missed the refractive index measured below the gap by 3% on average."}, "notes": ["The 4f electrons of Sm are held in the core, so every transition from or to them is missing, and the real crystal can absorb light below these onsets.", "The onsets share the error of HSE06's gap. In our tests on six semiconductors with 4f electrons in the core, HSE06's gap was narrower than the measured one, mostly an edge of absorption, by 0.35 eV on average and by up to 0.6.", "The remaining notes are on the crystal's structure and ground state.", "Sm is calculated as trivalent, with its 4f electrons held in the core, so their moment and levels are left out. Its PAW file is pslibrary's, regenerated with an added f projector that was set by agreement with VASP.", "Sm's empty 4f level may really lie below the conduction band, and narrow the gap.", "The gap in r²SCAN is usually too narrow, unless a real 4f level lies inside it."], "values": {"refractive_index_at_long_wavelengths": 2.28, "electronic_permittivity": 5.18, "refractive_index_at_589_nm": 2.38, "refractive_index_at_589_nm_by_polarisation": {"across c": 2.38, "along c": 2.37}, "birefringence_at_long_wavelengths": 0.009, "birefringence_at_589_nm": 0.007, "abbe_number": 16, "onset_of_direct_absorption_at_1_per_μm_eV": 3.41, "onset_above_band_gap_eV": 0.16, "onset_of_direct_absorption_at_10_per_μm_eV": 3.77, "direct_absorption_at_589_nm_per_μm": 0, "efficiency_of_an_ideal_solar_cell_0.5_μm_thick_by_direct_absorption_percent": 1.6}, "structure": {"origin_choice": 2, "cell": {"a": 11.998, "c": 14.253}, "sites": [["Sm", "16g", 0.1724, 0.4224, 0.875], ["Sm", "16h", 0, 0.0101, 0.3334], ["Si", "16h", 0, 0.1255, 0.0935], ["O", "8e", 0, 0.25, 0.1407], ["O", "16h", 0, 0.0218, 0.1693], ["O", "32i", 0.1192, 0.1092, 0.0406], ["Se", "4a", 0, 0.75, 0.125], ["Se", "4b", 0, 0.25, 0.375], ["Se", "16f", 0.3541, 0, 0]], "relaxed_in": "r²SCAN", "starting_structure": "a calculated one from the Materials Project"}, "ground_state": {"method": "r²SCAN", "program": "our DFT code", "energy_above_hull_meV_per_atom": 0, "magnetic_order_without_4f_moments": "none"}, "notes_on_the_results": {"notes": ["Every transition is moved up by 0.40 eV, which makes the least direct gap 3.25 eV, as in HSE06. That is also its band gap.", "The transition across r²SCAN's least direct gap, at Γ, is forbidden or nearly so: its Kane energy 2|p|²/m is under 0.01 eV. The first transition at that point whose mean Kane energy is 1 eV or more lies 0.58 eV higher.", "Some polarisation reaches 1 per μm at 3.37 eV, and at 3.53 eV all of them do, a spread of 0.15 eV. By axis, it is first reached at 3.53 eV across c and 3.37 eV along c.", "Up to 10 eV, the mean ε₂, smoothed by 0.1 eV, has a peak of 7.0 at 5.9 eV."]}, "run_times": {"this_property": ["Our DFT code, HSE06 single point with band energies (64 atoms, 2×2×2 k-mesh, bands at 2 k-points): 8.2 min on 32 vCPUs (Intel Xeon).", "Our DFT code, r²SCAN single point with independent-particle optics (64 atoms, 16 k-points, 573 bands, k·p interpolation between the k-points): 4.3 min on 16 vCPUs (Intel Xeon).", "Our DFT code, r²SCAN single point with independent-particle optics (64 atoms, 16 k-points, 1 k-point for the optics, 185 empty bands): 76 s on 16 vCPUs (Intel Xeon).", "Together these used 5.9 vCPU-hours."]}}